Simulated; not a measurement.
{"formula": "C22H32N6O6", "space_group": "P-1", "property": "band gap", "method": {"name": "HSE06, without phonons or spin–orbit coupling, but for the values that name the coupling", "program": "dft", "known_error": "In our tests on crystals of molecules or rare-gas atoms, HSE06's gap was 2 to 4.6 eV narrower than our G₀W₀'s and 3.8 narrower than one measured band gap, though 0.3 above one edge of absorption."}, "notes": ["Coordinates of k are in the reciprocal axes of the conventional cell."], "structure": {"cell": {"a": 6.649, "b": 7.024, "c": 12.278, "alpha": 105.99, "beta": 94.53, "gamma": 96.74}, "sites": [["C", "2i", 0.0435, 0.1464, 0.1675], ["C", "2i", 0.2073, 0.0469, 0.1065], ["C", "2i", 0.2098, 0.828, 0.1001], ["C", "2i", 0.2585, 0.3111, 0.7226], ["C", "2i", 0.2733, 0.7739, 0.4254], ["C", "2i", 0.3912, 0.753, 0.0414], ["C", "2i", 0.3846, 0.611, 0.6946], ["C", "2i", 0.4047, 0.5324, 0.0261], ["C", "2i", 0.416, 0.2207, 0.6727], ["C", "2i", 0.4373, 0.6684, 0.3688], ["C", "2i", 0.4538, 0.4678, 0.3571], ["H", "2i", 0.0409, 0.827, 0.615], ["H", "2i", 0.0667, 0.6029, 0.7898], ["H", "2i", 0.0706, 0.1622, 0.5059], ["H", "2i", 0.0677, 0.7375, 0.0534], ["H", "2i", 0.1529, 0.5192, 0.468], ["H", "2i", 0.1423, 0.2275, 0.7554], ["H", "2i", 0.1967, 0.0689, 0.0214], ["H", "2i", 0.2184, 0.8108, 0.1863], ["H", "2i", 0.2685, 0.4412, 0.9721], ["H", "2i", 0.3527, 0.1367, 0.1488], ["H", "2i", 0.345, 0.3702, 0.3859], ["H", "2i", 0.365, 0.7664, 0.7068], ["H", "2i", 0.3841, 0.7807, 0.9575], ["H", "2i", 0.4002, 0.5008, 0.1085], ["H", "2i", 0.4261, 0.0651, 0.6651], ["H", "2i", 0.4674, 0.1566, 0.9098], ["O", "2i", 0.0535, 0.3357, 0.1703], ["O", "2i", 0.0863, 0.9383, 0.789], ["O", "2i", 0.2545, 0.946, 0.4247], ["N", "2i", 0.0109, 0.2569, 0.4669], ["N", "2i", 0.1533, 0.6688, 0.4782], ["N", "2i", 0.2431, 0.5032, 0.733]], "relaxed_in": "r²SCAN+rVV10", "starting_structure": "a measured one from the Crystallography Open Database"}, "values": {"band_gap_eV": 4.24, "gap_type": "direct", "valence_top_at": "zone-boundary point k = (0, 0, 0.5)", "conduction_bottom_at": "zone-boundary point k = (0, 0, 0.5)", "least_direct_gap_eV": 4.24, "band_gap_with_spin_orbit_eV": 4.24}, "ground_state": {"method": "r²SCAN+rVV10", "program": "dft", "energy_above_hull_meV_per_atom": 169, "band_gap_eV": 3.21, "magnetic_order": "none"}, "notes_on_the_results": {"notes": ["The valence bands are as high at Γ, to within 0.01 eV.", "Spin–orbit coupling doesn't change the gap in r²SCAN on this structure, and so is taken not to change HSE06's.", "The remaining notes are on the crystal's structure and ground state.", "Its volume ends 7% smaller than in the measured structure from which it began. The calculation leaves out thermal and zero-point expansion."]}, "run_times": {"this_property": ["HSE06 single point with band energies (66 atoms, 12 k-points, bands at 6 k-points): 19 s on 16 vCPUs (AMD EPYC).", "r²SCAN single point, 2 runs (66 atoms): 6 s (24 k-points) and 18 s (84 k-points) on 16 vCPUs (AMD EPYC).", "r²SCAN single point with band energies, 2 runs (66 atoms, 24 k-points): 7 s (bands at 25 k-points) and 21 s (bands at 104 k-points) on 16 vCPUs (AMD EPYC).", "r²SCAN+SOC single point with band energies (66 atoms, 24 k-points, with a search for the band edges over many further k-points): 23 s on 16 vCPUs (AMD EPYC).", "Together these used 25 vCPU-minutes.", "Of these, the runs added for a study of the band edges with spin–orbit coupling (methods run: r²SCAN, r²SCAN+SOC) used 20 vCPU-minutes.", "A calculation may also rest on runs that weren't added for it."]}}